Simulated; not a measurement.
{"formula": "Cs2Tl2SnBr6", "space_group": "C2/m", "property": "Bader charges", "method": {"name": "r²SCAN+rVV10, with Bader's analysis of the density", "program": "our DFT code", "known_error": "In our tests on over 100 crystals, our DFT code's and VASP's mean charges of an element differed by 0.01 e in the median, and by about 0.3 e at most, in perchlorates, where our DFT code's match a calculation with all the electrons."}, "notes": ["A Bader charge is not an oxidation state: in a salt it's usually smaller, and in an alloy it also counts how the atoms share the space.", "Our own script averages the atoms' charges, and gives any maximum of the density on a bond between two like atoms of a non-metal or metalloid to those atoms.", "The values leave out spin–orbit coupling.", "The remaining notes are on the crystal's structure and ground state.", "Without spin–orbit coupling, the gap in r²SCAN+rVV10 of a halide of Tl or Pb is typically about 10% too narrow.", "With spin–orbit coupling a gap in r²SCAN+rVV10 is usually too narrow, so it needn't be nearer the real one than the gap without."], "structure": {"cell": {"a": 9.081, "b": 14.183, "c": 7.344, "beta": 112.31}, "sites": [["Cs", "4g", 0, 0.346, 0], ["Tl", "4h", 0, 0.1826, 0.5], ["Sn", "2a", 0, 0, 0], ["Br", "4i", 0.1845, 0, 0.7406], ["Br", "8j", 0.2248, 0.1476, 0.2472]], "relaxed_in": "r²SCAN+rVV10", "starting_structure": "a calculated one from the Alexandria database"}, "values": {"mean_charges_e": {"Cs": 0.84, "Tl": 0.66, "Sn": 1.19, "Br": -0.7}, "mean_basin_volumes_Å3": {"Cs": 39.0, "Tl": 33.9, "Sn": 23.8, "Br": 41.2}}, "ground_state": {"method": "r²SCAN+rVV10", "program": "our DFT code", "energy_above_hull_meV_per_atom": 65, "magnetic_order": "none"}, "notes_on_the_results": {"notes": ["The basins leave out 5% of the cell, where the density is under 0.001 electrons per bohr³."]}, "run_times": {"this_property": ["Our DFT code, r²SCAN+rVV10 single point with Bader charges (11 atoms, 96 k-points): 6 s on 16 vCPUs (AMD EPYC)."]}}